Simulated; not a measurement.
{"formula": "Nb3Mn3Ge2Si", "space_group": "P-62m", "property": "relaxed structure and formation energy", "method": {"name": "r²SCAN", "program": "dft", "known_error": "On magnetic metals in our tests, it missed measured formation enthalpies by 0.08 eV per atom and volumes by 2% on average. Its competing phases and elements may have used any of our builds. Put on one zero, their energies agreed within 0.13 meV per atom in nine of ten, but about one magnetic run in fifty ended in another state."}, "notes": ["A learned potential took the relaxation's first steps, and DFT finished it. No distortion of lower symmetry was looked for, except any that an order of spins or orbitals brings, so the crystal may be unstable against one.", "The hull is built from a list of measured and predicted phases of these elements, in the same method. Most of those were relaxed by a learned potential and then loosely by DFT, which in a few left the potential's cell as it was.", "In our tests the cohesive energies of 22 transition metals missed by 0.4 eV per atom on average, and a compound carries its elements' errors in proportion.", "The states at the Fermi level are averaged over about 0.1 eV.", "Our list of phases has no other structure of this formula, so none was compared.", "A non-collinear magnetic order, of which none was calculated, may be lower.", "r²SCAN can give a metal moments that are too large, or that the real one lacks, and can choose the wrong order.", "r²SCAN's large moments on Mn made several metals' volumes over 5% too large in our tests."], "caution": "Some of these results are doubtful; see the notes after them.", "structure": {"cell": {"a": 6.592, "c": 3.607}, "sites": [["Nb", "3f", 0.4076, 0, 0], ["Mn", "3g", 0.7564, 0, 0.5], ["Ge", "2d", "1/3", "2/3", 0.5], ["Si", "1a", 0, 0, 0]], "relaxed_in": "r²SCAN", "before_relaxation": {"source": "a guess, made by putting other elements into another crystal's structure, and relaxing or resizing it with learned potentials", "space_group": "P-62m", "cell": {"a": 6.586, "c": 3.647}, "sites": [["Nb", "3f", 0.4103, 0, 0], ["Mn", "3g", 0.7575, 0, 0.5], ["Ge", "2d", "1/3", "2/3", 0.5], ["Si", "1a", 0, 0, 0]]}}, "values": {"formation_energy_eV_per_atom": -0.493, "energy_above_hull_meV_per_atom": 0, "cohesive_energy_eV_per_atom": 5.09, "band_gap_eV": 0.0, "states_at_fermi_level_per_eV_per_atom": 0.5, "unenhanced_sommerfeld_coefficient_mJ_per_K2_per_mol_of_atoms": 1.19, "density_g_per_cm3": 7.55, "volume_Å3_per_atom": 15.08, "magnetic_order": "antiferromagnetic", "kind_of_order_is_decided_in_this_method": true, "net_moment_μB_per_formula_unit": 0.0, "dimensions_of_bonding": 3, "is_polar": false, "nearest_neighbours_Å": {"Mn–Si": 2.41, "Mn–Ge": 2.55, "Nb–Si": 2.69}, "neighbours": {"Nb": "1 Si at 2.69 Å, 4 Ge at 2.69 Å, 6 Mn (2 at 2.92 and 4 at 2.96 Å) and 4 Nb at 3.46 Å", "Mn": "2 Si at 2.41 Å, 2 Ge at 2.55 Å, 2 Mn at 2.78 Å and 6 Nb (2 at 2.92 and 4 at 2.96 Å)", "Ge": "3 Mn at 2.55 Å and 6 Nb at 2.69 Å", "Si": "6 Mn at 2.41 Å and 3 Nb at 2.69 Å"}, "shortest_distances_of_other_pairs_Å": {"Ge–Ge": 3.61, "Si–Si": 3.61}, "lowest_mixture_of_other_formulas": [{"formula": "NbMnGe", "space_group": "P-62m", "share_of_atoms": 0.667, "formation_energy_eV_per_atom": -0.433}, {"formula": "NbMnSi", "space_group": "Pnma", "share_of_atoms": 0.333, "formation_energy_eV_per_atom": -0.61, "structure_is_by_analogy": true}], "energy_above_that_mixture_meV_per_atom": -1}, "notes_on_the_results": {"notes": ["The formation energy is relative to bcc Nb, antiferromagnetic δ-Mn (lower in r²SCAN than its usual form), diamond Ge and diamond Si.", "The relaxed crystal is itself among the listed phases, one built by analogy with a form of Ti₃Mn₃Ge₂Si.", "In its magnetic order, a distortion shifts atoms by up to 0.02 Å, which is averaged out in the structure that is given."]}, "run_times": {"relaxation_and_ground_state": ["The learned potential PET-OMat, first guess at the structure, which DFT may not use (9 atoms): 10 s on 4 vCPUs (AMD EPYC).", "r²SCAN single point, 5 runs (9 atoms, spin-polarised): from 11 s (112 k-points) to 31 s (396 k-points, light settings) on 4 vCPUs (AMD EPYC), summing to 1.7 min.", "r²SCAN single point, 9 runs (18 atoms, spin-polarised): from 13 s (6×6×6 k-mesh, light settings) to 30 s (360 k-points) on 16 vCPUs (AMD EPYC), summing to 3.1 min.", "r²SCAN relaxation, 4 runs (spin-polarised): from 18 s (9 atoms, 396 k-points, 6 steps) to 43 s (18 atoms, 144 k-points, 6 steps) on 16 vCPUs (AMD EPYC), summing to 1.9 min.", "r²SCAN single point with band energies (18 atoms, 360 k-points, bands at 167 k-points, spin-polarised): 72 s on 16 vCPUs (AMD EPYC).", "Together these used 1.8 vCPU-hours."]}}